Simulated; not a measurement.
{"formula": "CrAl", "space_group": "P4/nmm", "property": "magnetic ordering temperature, exchange couplings and magnons", "method": {"name": "r²SCAN linear response, with a classical Monte Carlo", "program": "The DFT code and UppASD 6.0.2"}, "notes": ["The spins are turned slightly, with all the electrons free to relax, and the energy is mapped on E = −Σ J e·e over pairs of unit vectors, so a positive J favours parallel spins.", "The Curie–Weiss temperature is much rougher than an ordering temperature, and can have the wrong sign where couplings compete.", "A coupling's neighbours are the number of such pairs that an atom of its first site has, on average.", "The remaining notes are on the crystal's structure and ground state.", "r²SCAN puts the magnetic metals Cr, Fe and Co too low in energy beside many of their compounds, so one that has been made can seem unstable, most of all where that element is among its competing phases.", "r²SCAN can give a metal moments that are too large, or that the real one lacks, and can choose the wrong order."], "caution": "Some of these results are doubtful; see the notes after them.", "values": {"neel_temperature_K": 1520, "mean_field_temperature_K": 2300, "curie_weiss_temperature_K": -2830, "model_keeps_the_order": true, "magnon_bandwidth_meV": 644, "fastest_magnon_speed_km_per_s": 180, "slowest_magnon_speed_km_per_s": 140, "mean_spins_with_what_they_induce_μB": {"Cr": 2.01}, "chief_couplings": [{"pair": "Cr–Cr", "distance_Å": 2.52, "neighbours": 4, "spins": "opposed", "J_meV": -131.4}, {"pair": "Cr–Cr", "distance_Å": 3.03, "neighbours": 4, "spins": "parallel", "J_meV": 2.7}, {"pair": "Cr–Cr", "distance_Å": 4.29, "neighbours": 4, "spins": "parallel", "J_meV": -4.8}, {"pair": "Cr–Cr", "distance_Å": 5.07, "neighbours": 4, "spins": "opposed", "J_meV": -23.6}, {"pair": "Cr–Cr", "distance_Å": 5.91, "neighbours": 2, "spins": "parallel", "J_meV": 7.9}, {"pair": "Cr–Cr", "distance_Å": 6.64, "neighbours": 8, "spins": "parallel", "J_meV": -2.9}, {"pair": "Cr–Cr", "distance_Å": 6.64, "neighbours": 8, "spins": "opposed", "J_meV": -1.8}, {"pair": "Cr–Cr", "distance_Å": 6.79, "neighbours": 8, "spins": "parallel", "J_meV": -4.8}]}, "structure": {"origin_choice": 2, "cell": {"a": 3.034, "c": 5.914}, "sites": [["Cr", "2c", 0.25, 0.25, 0.1121], ["Al", "2c", 0.25, 0.25, 0.6392]], "relaxed_in": "r²SCAN", "starting_structure": "a calculated one from the Alexandria database"}, "ground_state": {"method": "r²SCAN", "program": "dft", "energy_above_hull_meV_per_atom": 138, "magnetic_order": "antiferromagnetic"}, "notes_on_the_results": {"notes": ["The state that began with all its spins parallel has lost its moments, and lies 138 meV per spin above this order in r²SCAN, which is far less than parallel spins do in the model. So its spins don't follow the model, and none of these values can be relied on.", "In this calculation it is a metal.", "All of one atom's couplings add up to: Cr +595 meV. In such a sum each counts as positive where it favours this order. The model fades them out between 12 and 24 Å, and each sum is of the faded ones, though the chief couplings are given whole. In the model, parallel spins lie 663 meV per spin above this order, with the structure held.", "In the model this order is stable against every small turn, so no spiral, canting or other order lies lower.", "The magnons are from linear spin-wave theory without anisotropy. The higher magnons would be broadened by the electrons' spin flips.", "The response is on a k-mesh of 1,728 points, with a smearing of 0.1 eV.", "A metal's distant couplings converge slowly. In our test on 142 metals of up to 16 atoms, by the force theorem, a k-mesh 1.5 times as fine, with the couplings faded out by 36 Å, changed the mean-field temperature by a median 1%. It changed those stiffnesses and magnon speeds that we would give as values by a median 3%, and one in ten by over 14%, and it reversed the order's stability against small turns in 9 of the metals.", "The remaining notes are on the crystal's structure and ground state.", "The crystal lies 138 meV per atom above another structure of this formula, one built by analogy with a form of MnAl, in space group Pm-3m."]}, "run_times": {"this_property": ["r²SCAN single point (4 atoms, 294 k-points, spin-polarised, light settings): 6 s on 4 vCPUs (AMD EPYC).", "r²SCAN single point with exchange couplings (4 atoms, 1,728 k-points, spin-polarised): 4.6 min on 4 vCPUs (Intel Xeon).", "UppASD, classical Heisenberg Monte Carlo temperature scan with the model's ground state and spin waves (2 spins and 2,116 couplings per cell, supercells of some thousands of spins): 7.7 min on 4 vCPUs (AMD EPYC).", "Together these used 50 vCPU-minutes."]}}